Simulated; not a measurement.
{"material": "amorphous Fe₈₀B₁₀Co₁₀", "nominal_atomic_percent": {"B": 10.0, "Co": 10.0, "Fe": 80.0}, "how_its_cells_were_made": "The learned potential PET-OMat-S 1.0 cooled 4 melts of about 100 atoms (starting temperature 2500 to 3000 K) at 69 to 83 K/ps, with its pressure corrected to DFT's, to 45% of their starting temperature, and then to 300 K in a few ps. VASP, in r²SCAN at one k-point, with collinear spin from a ferromagnetic start, then relaxed each glass's atoms and volume at 0 K. So fast a quench leaves more disorder than a real glass has, and the composition may really crystallise or unmix.", "cell": "Number 1 of 4. One cell's values scatter about the glass's.", "atoms_in_the_cell": {"B": 10, "Co": 10, "Fe": 80}, "structure": {"method": "A learned potential's quench, relaxed in r²SCAN by VASP.", "cubic_cell_side_angstrom": 10.411, "positions_angstrom": {"B": [[4.96, 5.35, 6.01], [2.23, 5.86, 9.5], [4.09, 8.99, 6.1], [4.71, 8.51, 10.17], [6.46, 2.2, 3.73], [9.54, 8.18, 0.96], [6.79, 6.5, 1.42], [5.99, 1.02, 0.53], [0.87, 8.18, 6.24], [2.02, 5.9, 4.48]], "Co": [[5.19, 5.14, 2.07], [0.74, 9.21, 9.8], [2.87, 7.86, 9.51], [8.89, 8.26, 9.21], [7.54, 3.49, 8.19], [0.45, 5.87, 2.51], [8.94, 9.3, 3.06], [9.81, 2.45, 4.74], [1.97, 2.41, 1.88], [1.68, 4.24, 8.24]], "Fe": [[2.39, 2.4, 9.82], [4.0, 1.33, 1.11], [6.38, 4.63, 10.27], [5.19, 2.14, 9.36], [6.61, 8.91, 3.43], [1.16, 7.4, 8.18], [9.82, 9.55, 5.21], [1.06, 1.04, 8.48], [4.93, 7.46, 1.81], [3.14, 4.22, 5.67], [7.08, 7.78, 7.5], [9.32, 1.5, 6.81], [3.95, 4.12, 8.93], [5.39, 3.58, 7.03], [0.08, 0.88, 3.01], [7.23, 5.5, 6.18], [6.06, 2.79, 1.67], [2.35, 7.4, 3.05], [8.64, 6.39, 0.42], [1.16, 4.36, 0.47], [1.94, 2.37, 4.3], [2.46, 4.48, 2.93], [8.9, 4.07, 0.33], [9.92, 3.06, 8.8], [0.65, 8.88, 2.23], [6.49, 6.48, 3.67], [4.25, 8.73, 3.87], [1.77, 9.22, 4.57], [10.16, 2.06, 0.62], [0.98, 2.94, 6.57], [1.5, 0.44, 0.74], [3.17, 2.03, 7.32], [4.48, 6.24, 9.99], [6.9, 1.37, 7.47], [5.91, 4.2, 4.42], [2.45, 9.45, 7.37], [9.35, 10.21, 0.79], [9.41, 7.15, 6.89], [8.7, 7.01, 2.74], [5.29, 0.56, 3.36], [7.42, 0.58, 2.03], [1.05, 5.79, 6.45], [5.98, 9.71, 5.64], [7.99, 7.85, 5.08], [3.46, 10.35, 9.51], [10.39, 9.52, 7.54], [7.49, 8.57, 1.16], [0.16, 7.16, 4.5], [4.2, 2.73, 3.29], [4.75, 8.23, 8.05], [9.03, 0.54, 9.0], [8.1, 9.74, 6.97], [9.42, 4.38, 6.7], [7.62, 4.78, 2.19], [0.63, 4.46, 4.62], [5.77, 5.8, 8.0], [2.94, 8.92, 1.16], [8.26, 2.64, 2.96], [2.76, 0.26, 2.91], [8.09, 5.73, 8.58], [10.37, 5.56, 9.03], [4.1, 5.98, 4.04], [6.52, 7.37, 9.84], [1.16, 0.7, 5.9], [5.41, 1.82, 5.48], [7.65, 2.02, 10.23], [6.56, 10.0, 9.42], [2.77, 7.4, 5.77], [4.75, 0.22, 7.48], [3.83, 3.78, 0.85], [5.42, 7.33, 5.75], [0.78, 7.05, 0.39], [8.73, 5.02, 4.34], [10.4, 3.52, 2.57], [3.44, 6.0, 7.54], [5.25, 9.72, 1.31], [2.87, 6.07, 1.2], [7.83, 0.62, 4.65], [7.6, 2.97, 5.61], [3.54, 0.44, 5.24]]}}, "density": {"method": "The volume that VASP's r²SCAN gave after the learned potential's quench.", "known_error": "Against 31 measured amorphous metals it was 3% high on average, and its root-mean-square error in a change was 9%.", "g_per_cm3": 7.6}}